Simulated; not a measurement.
{"formula": "MnSn2", "space_group": "I4/mcm", "property": "relaxed structure and ground state", "method": {"name": "r²SCAN0", "program": "dft", "in_general": "The crystal is relaxed with density functional theory in a plane-wave PAW code, using r²SCAN0, a hybrid of r²SCAN with a quarter of exact exchange, with spin. DFT starts from a learned potential's guess (PET-MAD or PET-OMat) where that lies near the starting structure, and from the starting structure too where the guess goes far. A few collinear magnetic orders are tried wherever a moment survives, and the relaxation keeps the starting symmetry unless such an order lowers it. All this is at 0 K, for perfectly ordered crystals, without zero-point energy, spin–orbit coupling, a Hubbard U or long-range dispersion forces. Here r²SCAN relaxes each crystal first and searches its magnetic orders. r²SCAN0 then relaxes it again on a coarser k-mesh, and its energy is corrected to the usual mesh by the change that r²SCAN shows between the two. In HSE06, where we tested it, that leaves an error of about 2 meV per atom in an insulator, and up to 20 in a metal. Where both functionals give a crystal no moments and a gap of over 0.15 eV, and r²SCAN shows that the coarser mesh displaces its structure, that is corrected in the same way.", "caveats": ["In a magnetic alloy or element, r²SCAN0 has several states of the d orbitals, and one of lower symmetry may lie below this one. In our tests in HSE06 one did in four of eight such metals, by 0.04 to 0.21 eV per atom. Opposed spins can themselves lower the symmetry and reach such a state, so the difference between the two orders may be off by as much."]}, "notes": ["In a magnetic alloy or element, r²SCAN0 has several states of the d orbitals, and one of lower symmetry may lie below this one. In our tests in HSE06 one did in four of eight such metals, by 0.04 to 0.21 eV per atom. Opposed spins can themselves lower the symmetry and reach such a state, so the difference between the two orders may be off by as much.", "r²SCAN0 began from r²SCAN's result, and ran on a coarser k-mesh. Its energy is corrected to the usual mesh by the change that r²SCAN shows between the two, which in a metal leaves it uncertain by 5 to 20 meV per atom."], "values": {"volume_Å3_per_atom": 22.31, "density_g_per_cm3": 7.25, "formation_energy_eV_per_atom": 0.103, "band_gap_eV": 0.0, "magnetic_order": "ferromagnetic", "net_spin_moment_μB_per_formula_unit": 3.75, "largest_atomic_spin_moment_μB": 4.24}, "structure": {"cell": {"a": 6.957, "c": 5.531}, "sites": [["Mn", "4a", 0, 0, 0.25], ["Sn", "8h", 0.1571, 0.6571, 0]], "relaxed_in": "r²SCAN0", "starting_structure": "a measured one from the Crystallography Open Database", "before_relaxation": {"space_group": "I4/mcm", "cell": {"a": 6.644, "c": 5.421}, "sites": [["Mn", "4a", 0, 0, 0.25], ["Sn", "8h", 0.1614, 0.6614, 0]]}}, "measured": ["Measured at 157 K: a = 6.644 Å and c = 5.421 Å (Dong and DiSalvo, Acta Crystallographica E, 2005; COD 2207460). The relaxed volume is 11.9% larger. In the measured cell, the relaxed fractional coordinates put every atom within 0.04 Å of its measured place."], "notes_on_the_results": {"notes": ["Relaxed MnSn₂: space group I4/mcm, 6 atoms in the primitive cell, 22.31 Å³ per atom, 7.25 g/cm³", "Neighbours: Mn has 2 Mn at 2.77 Å and 8 Sn at 2.97 Å. Sn has 4 Mn at 2.97 Å and 7 Sn (1 at 3.09, 2 at 3.32 and 4 at 3.52 Å).", "Formation energy: 0.103 eV per atom, from antiferromagnetic δ-Mn (space group Im-3m, not its usual form) and grey Sn (space group Fd-3m).", "Magnetism: undecided, since r²SCAN0 can't rank its best parallel and opposed orders. The results here are for the one that is ferromagnetic, with a net moment of 3.75 μB per formula unit (μ₀M = 0.653 T). The moments within atomic spheres, whose radii are about 0.4 of each atom's shortest bond and so grow with it, are Mn 4.24, Sn −0.14 μB. r²SCAN searched the magnetic orders from nine collinear starts, and its best with opposed spins was then relaxed in r²SCAN0 too. In r²SCAN0 that lies 33 meV per Mn above parallel spins, give or take 60 on these k-meshes, which is too little to rank them. The order that can't be ranked against this one has a net moment. In r²SCAN itself, the best order with opposed spins lies 78 meV per Mn below parallel spins.", "r²SCAN had relaxed the crystal to 21.07 Å³ per atom.", "Band gap (r²SCAN0): none, so it is a metal."]}, "run_times": {"this_calculation": ["r²SCAN single point, 11 runs (spin-polarised): from 8 s (6 atoms, 4×4×4 k-mesh) to 53 s (24 atoms, 16 k-points) on 4 vCPUs, summing to 3.5 min.", "r²SCAN single point, 8 runs (spin-polarised): from 6 s (12 atoms, 128 k-points, light settings) to 47 s (24 atoms, 192 k-points) on 16 vCPUs, summing to 2.6 min.", "r²SCAN relaxation, 9 runs (spin-polarised): from 7 s (6 atoms, 7×7×7 k-mesh, 7 steps) to 58 s (24 atoms, 192 k-points, 4 steps) on 16 vCPUs, summing to 3.9 min.", "r²SCAN0 single point, 2 runs (24 atoms, 16 k-points, spin-polarised): 5.5 to 7.0 min each on 32 vCPUs (AMD EPYC).", "r²SCAN0 single point, 2 runs (6 atoms, 4×4×4 k-mesh, spin-polarised): 79 to 88 s each on 16 vCPUs.", "r²SCAN0 relaxation (6 atoms, 4×4×4 k-mesh, spin-polarised, 5 steps): 4.2 min on 16 vCPUs (Intel Xeon).", "r²SCAN0 relaxation (24 atoms, 16 k-points, spin-polarised, 5 steps): 17 min on 32 vCPUs (Intel Xeon).", "Together these used 20 vCPU-hours."]}}